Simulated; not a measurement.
{"material": "amorphous Zr₇₂Lu₁₅Si₁₃ oxide", "family": "amorphous high-κ oxides", "design": {"base": "Zr", "second": "Si", "second_percent": 13, "third": "Lu", "third_percent": 15, "fourth": null, "fourth_percent": 0, "nitrogen": 0}, "nominal_atomic_percent": {"Lu": 5.13, "O": 65.81, "Si": 4.44, "Zr": 24.62}, "method": "The learned potential PET-MAD-S 1.6 cooled 6 melts of about 100 atoms (starting temperature 3600 to 4300 K) at 78 to 94 K/ps, with its pressure corrected to DFT's, to 45% of their starting temperature, and then to 300 K in a few ps. r²SCAN+rVV10 then relaxed each glass's atoms and volume at 0 K. Springs kept the hot anions from pairing. So fast a quench leaves more disorder than a real glass has, and the composition may really crystallise or unmix. VASP then calculated the cells in r²SCAN+rVV10 at one k-point, without spin. A cell counts as relaxed if no force is over 0.15 eV/Å. A learned potential proposes how the ions follow a strain or a field, and directions in which it slides are pinned. That can leave one cell's modulus a fifth too high. The moduli are Voigt's averages, an upper bound. Neighbours are counted within 1.32 times the cation's usual distance to its three nearest anions, and their means are over the cations. The mean bond length averages each kind of bond's median. The formation energy is from the elements' crystals and molecules, whose runs had their own cutoff and k-meshes, with no correction. The electrons' responses are plain r²SCAN's. The spectrum is of independent electrons on a finer mesh, with the empty bands raised by HSE06's shift. Tauc's line is fitted where α is 30,000 to 200,000 per cm, and no gap is given where it ends well below the cells' lowest transitions. The index is at 633 nm, from ε∞ in a finite field, with that spectrum's dispersion.", "check_against_measurements": {"summary": "Against measurements on dense films and bulk glasses of oxides and oxynitrides, this method's mean error, and its root-mean-square error in a change, were: density 1% low and 5% (45 cases); Young's modulus 18% low and 21% (29 cases); index 1% high and 3% (34 cases); dielectric constant κ 3% low and 37% (76 cases); Tauc gap 13% low and 23% (31 cases, and 1 with no value). Over amorphous materials of all sorts, they were 1% high and 2% for 50 bond lengths, and 1% high and 13% for 53 coordination numbers. No formation energy or thermal conductivity was compared.", "properties": {"density": {"bar": "met", "least_change_taken_as_resolved": "12%"}, "Young's modulus": {"bar": "missed, with an error in a change of 21% (23% among films), against a bar of 11% and 64% for predicting no change", "least_change_taken_as_resolved": "26%"}, "refractive index": {"bar": "missed, with an error in a change of 4.1% among films, against a bar of 3.5% and 19% for predicting no change", "least_change_taken_as_resolved": "7%"}, "dielectric constant κ": {"bar": "missed, with an error in a change of 37% (45% among films), against a bar of 15% and 90% for predicting no change", "least_change_taken_as_resolved": "57%"}, "Tauc gap": {"bar": "missed, with an error in a change of 23%, against a bar of 9% and 39% for predicting no change", "least_change_taken_as_resolved": "26%"}, "mean bond length": {"bar": "missed, with an error in a change of 2.7% among films, against a bar of 2% and 22% for predicting no change", "least_change_taken_as_resolved": "4%"}, "mean coordination number": {"bar": "missed, with an error in a change of 13% (15% among films), against a bar of 10% and 69% for predicting no change", "least_change_taken_as_resolved": "17%"}}}, "known_limit": "In the comparison with measurements, five of nine films with much La or Zr had a calculated κ of 1.6 to 1.8 times the measured one, though two of LaLuO₃ had a third too little. So a rise in κ that comes from adding either may not be real.", "density_g_per_cm3": {"mean": 5.651, "standard_error": 0.102, "cells": 6}, "youngs_modulus_gpa": {"mean": 122.73, "standard_error": 4.836, "cells": 6}, "refractive_index": {"mean": 2.067, "standard_error": 0.013, "cells": 4}, "static_dielectric_constant": {"mean": 18.345, "standard_error": 0.615, "cells": 4}, "tauc_gap_ev": {"mean": 5.191, "standard_error": 0.04, "cells": 4}, "mean_coordination": {"mean": 6.156, "standard_error": 0.073, "cells": 6}, "mean_bond_length_angstrom": {"mean": 2.107, "standard_error": 0.008, "cells": 6}, "formation_energy_ev_per_atom": {"mean": -3.581, "standard_error": 0.007, "cells": 6}, "reuss_lower_bound_on_youngs_modulus_gpa": 96.606, "neighbours": {"Lu": {"O": {"number": 6.5, "median_distance_angstrom": 2.26}}, "O": {"Lu": {"number": 0.494, "median_distance_angstrom": 2.26}, "Si": {"number": 0.278, "median_distance_angstrom": 1.637}, "Zr": {"number": 2.423, "median_distance_angstrom": 2.13}}, "Si": {"O": {"number": 4.074, "median_distance_angstrom": 1.637}}, "Zr": {"O": {"number": 6.466, "median_distance_angstrom": 2.13}}}, "spectrum": {"note": "Near and below the gap it includes the defect states that so fast a quench leaves.", "photon_energy_ev": [4.2, 4.7, 5.2, 5.7, 6.2, 6.7, 7.2, 7.7, 8.2], "epsilon_2": [0.0, 0.0, 0.032, 0.399, 1.434, 3.046, 4.258, 4.978, 4.98]}, "notes_on_the_results": {"remarks": ["HSE06's highest filled and lowest empty levels at Γ, which may be a defect's, lie 5.21, 5.19, 4.89, 5.12 eV apart in the cells. It puts the six levels on each side of the gap 1.15 eV further apart, on average, than r²SCAN does.", "Tauc's line is fitted to the cells' mean r²SCAN spectrum of independent electrons, raised by that much, where α is 30,000 to 200,000 cm⁻¹. α first reaches 10,000 cm⁻¹ at 5.40 eV and 100,000 cm⁻¹ at 6.00 eV.", "The cells' own indices are 2.067, 2.037, 2.101, 2.061, and those cells' mean density is 5.585 g/cm³."]}, "run_times": ["melt and quench on the learned potential PET-MAD-S 1.6 (with VASP's single points, to correct its pressure), 6 runs (97 to 102 atoms): 4,514 to 10,082 s each on 4 vCPUs (AMD EPYC, Intel Xeon).", "r²SCAN+rVV10 relaxation in VASP, 6 runs (97 to 102 atoms): 947 to 2,059 s each on 16 vCPUs (AMD EPYC, Intel Xeon).", "r²SCAN response to a field in VASP, 4 runs (97 to 102 atoms): 1,706 to 4,691 s each on 16 vCPUs (AMD EPYC, Intel Xeon).", "r²SCAN+rVV10 force constants in VASP, 4 runs (97 to 102 atoms): 717 to 924 s each on 16 vCPUs (AMD EPYC).", "r²SCAN+rVV10 elastic constants in VASP, 6 runs (97 to 102 atoms): 918 to 2,754 s each on 16 vCPUs (AMD EPYC, Intel Xeon).", "HSE06 levels in VASP, 4 runs (97 to 102 atoms): 320 to 583 s each on 16 vCPUs (AMD EPYC).", "r²SCAN optical spectrum in VASP, 4 runs (97 to 102 atoms): 659 to 1,266 s each on 16 vCPUs (AMD EPYC, Intel Xeon)."]}